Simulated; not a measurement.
{"material": "amorphous Ga₆₅Al₂₉Sn₆ oxide", "family": "amorphous oxide semiconductors", "design": {"base": "Ga", "second": "Al", "second_percent": 29, "third": "Sn", "third_percent": 6, "fourth": null, "fourth_percent": 0}, "nominal_atomic_percent": {"Al": 11.46, "Ga": 25.69, "O": 60.47, "Sn": 2.37}, "method": "One cell of this glass, which learned potentials quenched from the melt and DFT then relaxed. One cell's values scatter about the glass's. Springs kept the hot anions from pairing. So fast a quench leaves more disorder than a real glass has, and the composition may really crystallise or unmix. VASP then calculated the cells in r²SCAN+rVV10 at one k-point, without spin. A cell counts as relaxed if no force is over 0.15 eV/Å. A learned potential proposes how the ions follow a strain or a field, and directions in which it slides are pinned. That can leave one cell's modulus a fifth too high. The moduli are Voigt's averages, an upper bound. Neighbours are counted within 1.32 times the cation's usual distance to its three nearest anions, and their means are over the cations. The mean bond length averages each kind of bond's median. The formation energy is from the elements' crystals and molecules, whose runs had their own cutoff and k-meshes, with no correction. The electrons' responses are plain r²SCAN's. The spectrum is of independent electrons on a finer mesh, with the empty bands raised by HSE06's shift. Tauc's line is fitted where α is 30,000 to 200,000 per cm, and no gap is given where it ends well below the cells' lowest transitions. The index is at 633 nm, from ε∞ in a finite field, with that spectrum's dispersion.", "check_against_measurements": {"summary": "Against measurements on dense films and bulk glasses of oxides and oxynitrides, this method's mean error, and its root-mean-square error in a change, were: density 1% low and 5% (45 cases); Young's modulus 18% low and 21% (29 cases); index 1% high and 3% (34 cases); dielectric constant κ 3% low and 37% (76 cases); Tauc gap 13% low and 23% (31 cases, and 1 with no value). Over amorphous materials of all sorts, they were 1% high and 2% for 50 bond lengths, and 1% high and 13% for 53 coordination numbers. No formation energy or thermal conductivity was compared.", "properties": {"density": {"bar": "met", "least_change_taken_as_resolved": "12%"}, "Young's modulus": {"bar": "missed, with an error in a change of 21% (23% among films), against a bar of 11% and 64% for predicting no change", "least_change_taken_as_resolved": "26%"}, "refractive index": {"bar": "missed, with an error in a change of 4.1% among films, against a bar of 3.5% and 19% for predicting no change", "least_change_taken_as_resolved": "7%"}, "dielectric constant κ": {"bar": "missed, with an error in a change of 37% (45% among films), against a bar of 15% and 90% for predicting no change", "least_change_taken_as_resolved": "57%"}, "mean bond length": {"bar": "missed, with an error in a change of 2.7% among films, against a bar of 2% and 22% for predicting no change", "least_change_taken_as_resolved": "4%"}, "mean coordination number": {"bar": "missed, with an error in a change of 13% (15% among films), against a bar of 10% and 69% for predicting no change", "least_change_taken_as_resolved": "17%"}}}, "atoms_in_the_cell": {"Al": 11, "Ga": 25, "O": 58, "Sn": 2}, "density_g_per_cm3": 4.789, "youngs_modulus_gpa": 113.201, "mean_coordination": 4.632, "mean_bond_length_angstrom": 1.876, "formation_energy_ev_per_atom": -2.342, "static_dielectric_constant": 10.961, "refractive_index": 1.836, "bulk_modulus_gpa": 97.363, "shear_modulus_gpa": 43.331, "electronic_dielectric_constant": 3.287, "hse06_gap_between_levels_at_gamma_ev": 3.754, "failures": [], "structure_from_the_learned_potential": {"cubic_cell_side_angstrom": 10.373, "positions_angstrom": {"Al": [[7.206, 7.575, 6.443], [4.957, 1.48, 3.165], [6.921, 1.59, 0.728], [9.172, 0.771, 9.164], [8.75, 4.671, 5.826], [7.416, 9.051, 9.216], [7.502, 0.604, 3.682], [4.705, 4.897, 8.713], [2.011, 5.225, 0.841], [2.84, 5.318, 5.9], [2.343, 2.657, 4.872]], "Ga": [[9.615, 7.419, 4.001], [2.296, 7.007, 3.274], [8.02, 4.535, 1.401], [1.763, 9.655, 4.256], [0.514, 3.767, 7.333], [7.564, 1.85, 6.705], [1.644, 6.803, 8.245], [2.978, 9.838, 1.222], [1.031, 2.236, 0.281], [6.556, 6.175, 3.715], [10.153, 10.299, 1.994], [1.878, 1.293, 7.933], [7.965, 8.134, 1.71], [5.119, 0.685, 8.65], [3.883, 2.522, 0.39], [4.245, 7.985, 5.477], [7.993, 3.952, 8.933], [9.932, 1.583, 4.742], [9.028, 6.768, 9.086], [4.395, 8.134, 8.492], [4.545, 0.644, 5.828], [4.752, 4.517, 2.579], [5.453, 9.001, 2.772], [4.318, 7.237, 0.77], [5.919, 4.567, 6.169]], "O": [[4.714, 6.519, 9.392], [3.609, 5.656, 1.635], [10.141, 0.923, 0.382], [4.245, 4.898, 6.918], [9.053, 3.86, 2.695], [1.93, 2.526, 6.555], [2.283, 4.362, 4.515], [7.247, 5.949, 5.682], [7.626, 3.117, 0.256], [0.963, 2.735, 8.867], [1.04, 7.959, 4.347], [0.39, 0.226, 8.183], [8.515, 2.216, 8.261], [5.683, 9.369, 9.021], [1.475, 6.148, 9.892], [9.725, 8.571, 2.36], [1.375, 3.649, 1.335], [3.421, 9.612, 5.108], [5.812, 0.402, 4.425], [7.584, 7.476, 8.139], [5.289, 4.85, 4.326], [9.189, 0.964, 3.124], [8.151, 6.753, 2.985], [7.33, 3.461, 5.803], [5.942, 7.867, 1.349], [1.602, 10.263, 2.49], [8.385, 9.95, 7.969], [7.707, 0.293, 10.204], [10.366, 7.654, 8.019], [3.383, 8.641, 10.217], [4.201, 2.839, 2.182], [1.139, 5.927, 2.357], [8.655, 5.313, 10.145], [2.97, 7.744, 7.402], [6.387, 5.156, 2.029], [2.609, 1.183, 0.165], [5.847, 1.294, 7.066], [7.25, 9.531, 2.702], [3.372, 8.178, 2.379], [9.874, 5.619, 4.729], [3.637, 4.007, 9.78], [6.314, 4.352, 8.198], [9.205, 4.848, 7.623], [8.292, 0.854, 5.379], [1.56, 5.305, 7.095], [3.221, 6.647, 4.845], [3.543, 0.527, 7.658], [5.516, 8.098, 6.754], [9.89, 3.217, 5.76], [0.551, 0.052, 5.455], [5.381, 1.659, 10.151], [5.635, 7.76, 4.16], [4.463, 0.106, 2.145], [8.491, 8.141, 10.323], [3.886, 1.929, 4.623], [1.016, 2.308, 3.781], [6.632, 1.742, 2.479], [8.702, 8.238, 5.576]], "Sn": [[0.445, 4.295, 3.366], [9.907, 9.283, 6.854]]}}, "structure_relaxed_by_dft": {"cubic_cell_side_angstrom": 10.358, "positions_angstrom": {"Al": [[7.189, 7.578, 6.418], [4.95, 1.476, 3.17], [6.921, 1.589, 0.741], [9.164, 0.769, 9.152], [8.74, 4.675, 5.821], [7.417, 9.038, 9.195], [7.493, 0.594, 3.685], [4.686, 4.885, 8.705], [2.001, 5.224, 0.822], [2.837, 5.305, 5.886], [2.349, 2.643, 4.864]], "Ga": [[9.602, 7.402, 3.981], [2.3, 6.994, 3.259], [8.006, 4.545, 1.421], [1.759, 9.645, 4.235], [0.513, 3.763, 7.331], [7.574, 1.843, 6.706], [1.641, 6.807, 8.212], [2.973, 9.827, 1.206], [1.022, 2.233, 0.29], [6.54, 6.154, 3.725], [10.126, 10.266, 1.974], [1.884, 1.288, 7.941], [7.944, 8.106, 1.691], [5.127, 0.693, 8.652], [3.871, 2.525, 0.396], [4.212, 7.979, 5.497], [7.985, 3.951, 8.938], [9.919, 1.584, 4.724], [9.028, 6.758, 9.058], [4.393, 8.14, 8.483], [4.55, 0.639, 5.835], [4.714, 4.505, 2.603], [5.442, 8.985, 2.783], [4.32, 7.222, 0.764], [5.912, 4.547, 6.178]], "O": [[4.711, 6.509, 9.372], [3.582, 5.656, 1.641], [10.124, 0.912, 0.373], [4.226, 4.895, 6.921], [9.045, 3.834, 2.703], [1.942, 2.518, 6.55], [2.287, 4.349, 4.499], [7.238, 5.941, 5.679], [7.635, 3.109, 0.274], [0.961, 2.741, 8.864], [1.041, 7.947, 4.343], [0.385, 0.224, 8.174], [8.533, 2.225, 8.256], [5.685, 9.362, 9.043], [1.448, 6.162, 9.869], [9.72, 8.532, 2.346], [1.371, 3.652, 1.34], [3.414, 9.611, 5.088], [5.807, 0.385, 4.421], [7.577, 7.474, 8.113], [5.271, 4.822, 4.347], [9.172, 0.957, 3.109], [8.138, 6.707, 2.961], [7.337, 3.453, 5.793], [5.948, 7.85, 1.341], [1.595, 10.254, 2.467], [8.363, 9.956, 7.944], [7.7, 0.296, 10.194], [10.357, 7.663, 7.974], [3.366, 8.624, 10.182], [4.166, 2.823, 2.196], [1.123, 5.928, 2.339], [8.64, 5.321, 10.149], [2.979, 7.744, 7.36], [6.348, 5.133, 2.03], [2.602, 1.175, 0.138], [5.848, 1.316, 7.069], [7.253, 9.5, 2.717], [3.387, 8.177, 2.372], [9.861, 5.602, 4.716], [3.603, 4.02, 9.782], [6.296, 4.332, 8.198], [9.19, 4.858, 7.619], [8.286, 0.831, 5.375], [1.553, 5.304, 7.071], [3.219, 6.626, 4.832], [3.55, 0.506, 7.658], [5.515, 8.13, 6.752], [9.876, 3.21, 5.76], [0.559, 0.067, 5.441], [5.385, 1.68, 10.151], [5.622, 7.737, 4.174], [4.462, 0.115, 2.132], [8.506, 8.142, 10.294], [3.901, 1.937, 4.627], [1.025, 2.304, 3.769], [6.622, 1.742, 2.488], [8.682, 8.229, 5.552]], "Sn": [[0.455, 4.289, 3.353], [9.884, 9.288, 6.823]]}}, "run_times": ["melt and quench on the learned potential PET-MAD-S 1.6 (with VASP's single points, to correct its pressure), 6 runs (96 to 101 atoms): 2,041 to 4,672 s each on 16 vCPUs (AMD EPYC, Intel Xeon).", "r²SCAN+rVV10 relaxation in VASP, 6 runs (96 to 101 atoms): 486 to 1,425 s each on 16 vCPUs (AMD EPYC, Intel Xeon).", "r²SCAN response to a field in VASP, 4 runs (96 to 101 atoms): 906 to 1,727 s each on 16 vCPUs (AMD EPYC, Intel Xeon).", "r²SCAN+rVV10 force constants in VASP, 4 runs (96 to 101 atoms): 1,015 to 2,172 s each on 16 vCPUs (AMD EPYC, Intel Xeon).", "r²SCAN+rVV10 elastic constants in VASP, 5 runs (96 to 101 atoms): 1,501 to 2,741 s each on 16 vCPUs (AMD EPYC, Intel Xeon).", "HSE06 levels in VASP, 4 runs (96 to 101 atoms): 184 to 368 s each on 16 vCPUs (AMD EPYC, Intel Xeon).", "r²SCAN optical spectrum in VASP, 4 runs (96 to 101 atoms): 1,114 to 1,791 s each on 16 vCPUs (AMD EPYC, Intel Xeon).", "r²SCAN+rVV10 elastic constants in VASP, with no result: 1,768 s on 16 vCPUs (Intel Xeon)."]}